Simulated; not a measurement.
{"material": "amorphous Si₈₀B₂₀ oxynitride with 53% N", "nominal_atomic_percent": {"B": 7.99, "N": 31.82, "O": 28.21, "Si": 31.97}, "how_its_cells_were_made": "The learned potential PET-MAD-S 1.6 cooled 6 melts of about 100 atoms (starting temperature 4000 to 4300 K) at 110 to 120 K/ps, with its pressure corrected to DFT's, to 45% of their starting temperature, and then to 300 K in a few ps. VASP, in r²SCAN+rVV10 without spin, then relaxed each glass's atoms and volume at 0 K. Springs kept the hot anions from pairing. So fast a quench leaves more disorder than a real glass has, and the composition may really crystallise or unmix.", "caution": "Some of these results are doubtful; see the notes after them.", "cells": 6, "density": {"method": "The volume that VASP's r²SCAN+rVV10 gave after the learned potential's quench.", "known_error": "It was 4% from the measured density (root mean square) in 45 oxide glasses and dense films.", "caution": "Some of these results are doubtful; see the notes after them.", "g_per_cm3": 2.55, "notes_on_the_results": {"caution": ["In cell 1, 7.8% of the volume lies over 2.2 Å from any atom, where another cell of this glass has 0%. Such holes can put the density, the conductivity and the dielectric constants far under a dense film's."]}}, "thermal_conductivity": {"method": "Calculated by the harmonic theory of Allen and Feldman, in r²SCAN+rVV10 without spin, by our plane-wave PAW DFT code. That relaxed each cell's atoms again at its volume, to 0.003 eV/Å, and found its force constants by perturbation theory, at 500 eV and Γ. They were interpolated to 4×4×4 wavevectors, with the long-ranged forces of the Born charges. A mode's diffusivity sums its couplings to the others by the heat flux, and we gave that sum's delta function a Gaussian's standard deviation of 1.8 meV, which is four spacings of the lower half of the modes. The modes have Bose–Einstein statistics, and the structure is frozen at every temperature. Anharmonicity, the long free paths of sound waves, any electrons' heat and a film's interfaces are left out.", "known_error": "It usually reads low, and it failed its check on films. For about 55 bulk oxide glasses at room temperature, it gave a median 0.8 of the measured value, and 0.65 to 1.1 for eight in ten. About a quarter of those were measured as diffusivities, which we multiplied by our own heat capacities. For 19 oxide and nitride films the median was 0.8 too, but that range was 0.5 to 1.6, and it predicted the changes between one laboratory's films no better than assuming none. In–Zn and In–Ga–Zn oxides read 0.45 to 0.75, and no oxide of Hf or Zr could be checked. Other temperatures are nearly unchecked, and the cold values can be much lower still, as Si₃N₄'s was at 100 K.", "numerical_tests": "In tests on three to fourteen oxide cells each, other k-points, a higher cutoff or HSE06 moved the value at 300 K by under 2%. Twice the atoms moved Al₂O₃'s by 2%, and SiO₂'s by −1 ± 8%. VASP's force constants, with our own sum, agreed within 3% in two cells.", "cautions": ["Some of these results are doubtful; see the notes after them."], "at_300_k_w_per_m_k": 1.03, "its_standard_error_over_the_cells": 0.05, "by_cell_at_300_k_w_per_m_k": {"1": 0.762, "2": 1.12, "3": 1.1, "4": 1.06, "5": 1.05, "6": 1.05}, "thermal_diffusivity_at_300_k_mm2_per_s": 0.549, "by_temperature_w_per_m_k": {"100 K": 0.41, "150 K": 0.63, "200 K": 0.799, "250 K": 0.927, "300 K": 1.03, "400 K": 1.16, "500 K": 1.25, "600 K": 1.3}, "notes_on_the_results": {"cautions": ["In cells 2 and 5, halving or doubling the Gaussian changes the value at 100 K by 11%."]}}, "minimum_thermal_conductivity": {"method": "Cahill and Pohl's formula, for comparison, with the speeds of sound from Voigt's averages of VASP's r²SCAN+rVV10 elastic constants. For those a learned potential proposed how the ions follow a strain.", "known_error": "For about 75 oxides and nitrides, the value at 300 K was a median 1.0 times the measured one, and 0.7 to 1.6 for eight in ten. Such cells' Young's moduli average about a fifth under the measured ones, so the speeds are probably a tenth low.", "longitudinal_and_transverse_speeds_km_per_s": [8.09, 4.74], "at_300_k_w_per_m_k": 1.4, "at_high_temperature_w_per_m_k": 1.8}, "thermodynamics": {"method": "Our harmonic sums over the same r²SCAN+rVV10 modes of our DFT code, at constant volume.", "known_error": "They weren't checked against measurements. They leave out anharmonicity, expansion, the glass transition and the configurational entropy.", "heat_capacity_j_per_g_k": {"100 K": 0.204, "150 K": 0.359, "200 K": 0.499, "250 K": 0.623, "300 K": 0.729, "400 K": 0.892, "500 K": 1.0, "600 K": 1.08}, "vibrational_entropy_at_300_k_j_per_k_and_mole_of_atoms": 11.1, "zero_point_energy_mev_per_atom": 114.0}, "vibrations": {"method": "Our sums over the same harmonic r²SCAN+rVV10 modes and Allen–Feldman diffusivities of our DFT code, with the cells pooled. A participation ratio is 1 where all atoms share a mode's energy equally.", "known_error": "They weren't checked against measurements. In four cells of various glasses, VASP's wavenumbers agreed within about 5 cm⁻¹ (root mean square). So small a cell describes the lowest band poorly, and overstates a localised mode's participation ratio.", "columns": ["per cent of the modes", "their mean diffusivity in mm²/s", "per cent of the conductivity at 300 K", "their mean participation ratio at Γ", "per cent of the infrared intensity at Γ, by the Born charges of every cell"], "by_wavenumber_per_cm": {"0 to 100": [2.1, 1.44, 9.7, 0.35, 0.0], "100 to 200": [9.1, 0.792, 22.7, 0.44, 0.2], "200 to 300": [11.3, 0.655, 21.8, 0.46, 0.8], "300 to 400": [12.4, 0.554, 18.1, 0.47, 3.0], "400 to 500": [11.0, 0.45, 11.4, 0.46, 4.9], "500 to 600": [7.5, 0.37, 5.4, 0.39, 4.2], "600 to 700": [8.0, 0.333, 4.2, 0.32, 4.7], "700 to 800": [7.9, 0.279, 2.8, 0.33, 9.5], "800 to 900": [7.3, 0.211, 1.5, 0.25, 16.1], "900 to 1000": [7.1, 0.195, 1.0, 0.19, 19.5], "1000 to 1100": [6.4, 0.246, 0.9, 0.2, 14.3], "1100 to 1200": [5.0, 0.222, 0.5, 0.14, 7.8], "1200 to 1300": [2.0, 0.128, 0.1, 0.07, 4.5], "1300 to 1400": [1.6, 0.135, 0.0, 0.06, 4.8], "1400 to 1500": [0.6, 0.082, 0.0, 0.04, 1.7], "1500 to 1600": [0.1, 0.073, 0.0, 0.02, 0.8], "1600 to 1700": [0.1, 0.026, 0.0, 0.02, 0.2], "1800 to 1900": [0.2, 0.066, 0.0, 0.02, 1.1], "1900 to 2000": [0.2, 0.027, 0.0, 0.02, 1.3], "2000 to 2100": [0.1, 0.034, 0.0, 0.02, 0.6]}}, "dielectric_response": {"method": "Perturbation theory in r²SCAN+rVV10 by our DFT code, on a shifted 2×2×2 mesh, with the ions' part from the harmonic modes at Γ. One soft mode can dominate that part in a cell, so these are medians over every cell.", "known_error": "These weren't themselves checked against measurements. In 356 oxide cells both constants were a median 2% above those of a method in VASP, whose static constant erred by about 25% against measured oxides. That one was 1.6 to 1.8 times too high for five of nine films with much La or Zr, and only 0.4 to 0.6 of the four highest measured constants, those of Nb₂O₅, SrTa₂O₆, LaLuO₃ and a bismuth borate.", "electronic_dielectric_constant": 3.06, "static_dielectric_constant": 5.85, "mean_born_charges_e": {"B": 2.07, "N": -2.14, "O": -1.84, "Si": 3.22}}, "notes_on_the_results": {"caution": ["In these cells, as last relaxed in r²SCAN+rVV10 by our DFT code, boron has only two neighbours within 2 Å at 9 of 48 sites. The learned potential's fast quench often leaves such atoms, which a real glass needn't have. In r²SCAN+rVV10, cells with them typically have a harmonic mode at 1,800 to 2,100 cm⁻¹, which cells without them lack."]}, "run_times": ["r²SCAN+rVV10 relaxation, perturbation theory with a field and Allen–Feldman sums in our DFT code, 6 runs (100 to 103 atoms): 353 to 460 s each on 16 vCPUs (AMD EPYC)."]}